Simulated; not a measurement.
{"formula": "BaPd2As2", "space_group": "P4/mmm", "property": "band gap", "method": {"name": "HSE06, without phonons or spin–orbit coupling", "program": "dft", "known_error": "In our tests HSE06 closed several narrow gaps, of up to 0.3 eV, and an optical one of 0.75 eV. A zero can also be false where the real crystal has a lower symmetry."}, "structure": {"cell": {"a": 4.376, "c": 5.822}, "sites": [["Ba", "1a", 0, 0, 0], ["Pd", "2e", 0, 0.5, 0.5], ["As", "2h", 0.5, 0.5, 0.2729]], "relaxed_in": "r²SCAN", "starting_structure": "a calculated one from the Materials Project"}, "values": {"band_gap_eV": 0.0}, "measured": ["Measured: band gap 0 eV (a metal, no gap)."], "ground_state": {"method": "r²SCAN", "program": "dft", "energy_above_hull_meV_per_atom": 0, "band_gap_eV": 0.0, "magnetic_order": "none"}, "run_times": {"this_property": ["HSE06 single point with band energies (5 atoms, 180 k-points, bands at 6 k-points): 94 s on 16 vCPUs (Intel Xeon)."]}}